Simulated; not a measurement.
{"fragment": "CCC", "formula": "C3", "face": "Mo₃Si(110)", "about": "Part of a survey of atoms and small clusters of C, B, Si and P, some with N or O, which a precursor or co-reactant might leave in the thermal atomic layer deposition of Mo3Si on itself. The slab was cut from the crystal at rev-vdW-DF2's lattice (a = 4.891 Å), and is 6.7 Å thick, with its lowest 44% of atoms held and Si outermost. In rev-vdW-DF2 it had the lowest surface energy of 15 endings of 5 low-index faces that aren't polar, each in its smallest cell, at chemical potentials midway between those of the film's equilibria with its two neighbouring solids. In rev-vdW-DF2's tests of this slab with Cl, CO and an adatom, a finer k-mesh than the energies' moved an energy of adsorption by up to 0.008 eV (0.5%), a wider cell (where the site was the same) by 0.005 eV (0.3%), and more held layers by 0.05 eV (3.1%), where the percentages are of those energies' mean size.", "method": "Plane-wave PAW DFT. rev-vdW-DF2 made the structures and vibrations, from starts that learned potentials proposed, and r²SCAN+rVV10, optB88-vdW and RPBE are single points on those structures. optB88-vdW is close kin to rev-vdW-DF2, so their agreement shows little, and RPBE has no dispersion, so it binds large fragments too weakly. A star marks what is adsorbed. Each fragment is alone in its cell on a clean face, where a film that grows is crowded and rough. Energies are electronic, with no zero-point energy unless they say so. The slab is Mo48Si24, with its lowest 32 atoms held, in a cell of 1.35 nm² by 20 Å, with a dipole correction. Its k-mesh is 2×2 shifted for structures and 3×3 shifted for energies, which are extrapolated from a Gaussian smearing of 0.2 eV. Each energy had a search for lower electronic states. rev-vdW-DF2's also tested for a magnet, and the other methods have spin only where it found one. Free molecules and solids were relaxed in rev-vdW-DF2 too, in cells and meshes of their own, and each method has one cutoff for them and the slab. Atoms count as bonded within 1.22 times the sum of their covalent radii plus 0.1 Å, and hollows of different stacking aren't told apart. Wavenumbers are with the slab held still, so by the reduced mass the stretch of a bond to one of its atoms is too low, by up to about half where that atom is much the lighter.", "search": "The learned potential PET-MAD relaxed 112 starts, which were made by docking it at random sites. It then tried 64 changes to the lowest. Another learned potential relaxed 144 more starts. DFT relaxed 3 of the proposed structures.", "known_errors": ["Against 9 binding energies of H, O and small molecules on Ru, Rh and Ir, derived from measurements, the mean absolute error was 0.33 eV (29% of the mean size) in rev-vdW-DF2, 0.49 (43%) in r²SCAN+rVV10, 0.33 (29%) in optB88-vdW and 0.29 (25%) in RPBE. In rev-vdW-DF2, all of them were too strong. RPBE's error is mostly that of NH₃ and two alkanes, which it binds too weakly or not at all. In rev-vdW-DF2, 7 differences between them of over 0.2 eV (0.61 on average) were 25% off, and 100% had the right sign. So rev-vdW-DF2 missed our pass mark (0.2 eV and 25%, with differences under 50% off and 85% right in sign). Trends between faces are barely tested. No measured case had a halogen, a precursor or a large ligand, or was on Mo or a compound.", "No measured case had B, Si, P, a bare cluster or a C–C scission, and the error in an energy of formation grows with each atom.", "A random 75 early fragments were searched again, about three times as hard and from another seed. In rev-vdW-DF2 that found a state over 0.1 eV lower (3% of a mean formation energy) in 6 of them, by at most 0.8 eV. The larger ones among them had had about 50 to 65 starts on PET-MAD, where later ones have 112."], "first_starts_that_became_something_else_on_PET-MAD": {"cyclo[CCC]*": 1}, "formation_energy_eV": {"reaction": "3 CH4(g) → CCC* + 6 H2(g)", "rev-vdW-DF2": 5.51, "r²SCAN+rVV10": 6.12, "optB88-vdW": 5.5, "RPBE": 6.53, "range": "1.03 eV, 17% of their mean size (0.62 eV without RPBE)", "signs": "agree"}, "formation_energy_per_atom_eV": {"rev-vdW-DF2": 1.84, "r²SCAN+rVV10": 2.04, "optB88-vdW": 1.83, "RPBE": 2.18}, "in_rev-vdW-DF2": {"bonded": "C to 2 Mo and 1 Si (×2); C to 1 Mo", "bonds_to_the_slab_Å": {"C1–Si(s)": [1.87], "C1–Mo(s)": [2.14, 2.41], "C2–Mo(s)": [2.29], "C3–Si(s)": [1.87], "C3–Mo(s)": [2.14, 2.41]}, "own_bonds_Å": {"C1–C2": 1.32, "C2–C3": 1.32}, "bader_charge_e": -2.2, "bader_charges_e": {"C1": -0.9, "C2": -0.41, "C3": -0.9}, "work_function_eV": {"clean": 4.7, "with_it": 4.76}, "d_band_centre_of_the_bonded_atoms_when_clean_eV": -0.32, "largest_move_of_a_slab_atom_Å": 0.33, "wavenumbers_cm-1": "275 331 362 454 464 498 557 1219 1716", "poses_and_their_eV_above_it_on_the_structures_mesh": [["C to 2 Mo and 1 Si (×2); C to 1 Mo", 0.0], ["C to 2 Mo and 1 Si (×2); C to 1 Mo and 1 Si", 0.02], ["C to 2 Mo and 1 Si (×2); C to 1 Mo", 0.21]], "structure_Å": "C1 0.00 0.00 0.79; C2 0.87 0.95 1.04; C3 1.75 1.90 0.79; Mo(s) 0.87 0.95 -1.25; Mo(s) -1.64 -0.35 -0.54; Si(s) 0.84 -1.54 0.12; Mo(s) 3.39 2.25 -0.54; Si(s) 0.91 3.44 0.12"}, "run_times": ["a search for a fragment's poses with the learned potential PET-MAD (75 atoms): 242 s on 16 vCPUs (AMD EPYC).", "relaxations with a learned potential, and not DFT (75 atoms): 16 s on one shared H100.", "rev-vdW-DF2 relaxation of a slab, 4 runs (72 to 75 atoms): 31 to 86 s each on 16 vCPUs (AMD EPYC, Intel Xeon).", "rev-vdW-DF2 single point on a slab, with a search for lower electronic states, 4 runs (72 to 75 atoms): 20 to 1,044 s each on 16 vCPUs (AMD EPYC, Intel Xeon).", "r²SCAN+rVV10 single point on a slab, with a search for lower electronic states, 2 runs (72 to 75 atoms): 105 to 209 s each on 16 vCPUs (AMD EPYC, Intel Xeon).", "optB88-vdW single point on a slab, with a search for lower electronic states, 2 runs (72 to 75 atoms): 49 to 117 s each on 16 vCPUs (AMD EPYC, Intel Xeon).", "RPBE single point on a slab, with a search for lower electronic states, 2 runs (72 to 75 atoms): 42 to 79 s each on 16 vCPUs (AMD EPYC, Intel Xeon).", "rev-vdW-DF2 force constants of an adsorbate by finite differences in the DFT code (75 atoms): 253 s on 16 vCPUs (AMD EPYC)."]}